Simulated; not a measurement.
{"formula": "Ca2LaIrO6", "space_group": "P2_1/c", "property": "plasma frequency and Fermi velocity", "method": {"name": "r²SCAN", "program": "The DFT code and BoltzTraP2 26.3.1", "known_error": "In our tests on 28 metals, its plasma frequencies missed the measured ones by 13% in the median and were mostly too high, most of all in the magnets Fe and FeSn, at 1.7 and 2.6 times the measured."}, "notes": ["BoltzTraP2 interpolated the bands from 588 irreducible k-points. The sums over the Fermi surface are at 300 K, without spin–orbit coupling. The plasma frequency is Drude's, unscreened. All electrons are taken to have one mean free path λ, which isn't calculated. Correlations that make electrons heavier are left out.", "These are the figures of the magnetic order that is given, and can change much with that order.", "The remaining notes are on the crystal's structure and ground state.", "Without a U, r²SCAN can turn an insulating oxide or halide with moments into a metal.", "The magnetic orders were compared without spin–orbit coupling, which is strong on Ir, and can change which is lowest.", "r²SCAN can give a metal moments that are too large, or that the real one lacks, and can choose the wrong order."], "caution": "Some of these results are doubtful; see the notes after them.", "structure": {"cell": {"a": 5.609, "b": 5.961, "c": 9.98, "beta": 124.78}, "sites": [["Ca", "4e", 0.244, 0.0519, 0.7341], ["La", "2a", 0, 0, 0], ["Ir", "2d", 0.5, 0, 0.5], ["O", "4e", 0.1558, 0.0732, 0.2744], ["O", "4e", 0.2511, 0.6705, 0.0464], ["O", "4e", 0.4235, 0.2302, 0.0785]], "relaxed_in": "r²SCAN", "starting_structure": "a guess, made by putting other elements into a known structure and scaling its cell"}, "values": {"plasma_frequency_eV": 0.21, "rms_fermi_velocity_1e5_m_per_s": 0.85, "resistivity_times_mean_free_path_1e-16_ohm_m2": null, "lowest_plasma_frequency_eV": 0.14, "highest_plasma_frequency_eV": 0.25, "resistivity_times_mean_free_path_along_best_axis_1e-16_ohm_m2": 847, "resistivity_times_mean_free_path_along_worst_axis_1e-16_ohm_m2": null, "spin_polarisation_of_current_percent": -100}, "ground_state": {"method": "r²SCAN", "program": "dft", "energy_above_hull_meV_per_atom": 91, "magnetic_order": "ferromagnetic", "kind_of_order_is_decided_in_this_method": false}, "notes_on_the_results": {"notes": ["The plasma frequency is 0.25 eV along b, 0.23 along a and 0.14 normal to the ab plane, with a root mean square of 0.21.", "The resistivity times λ is 847 × 10⁻¹⁶ Ω m² along b, 898 at 2° from a and 2000 at 2° from the normal to the ab plane, with a harmonic mean of 1100. A product of over 999 isn't given as a value, since it is only rough, and the k-mesh's noise can make it far too low.", "The mean plasma frequency is 0.00 eV for the majority spin and 0.21 eV for the minority spin, which add in squares. In these sums the two spins have 0.00 and 0.03 states per eV and atom. With one relaxation time, the current's spin polarisation is 100%, in favour of the minority spin.", "A plasma frequency under 0.2 eV may be mostly the k-mesh's noise.", "In this method it has few carriers, whose number rests on a slight overlap of the bands, so these figures are only rough.", "The remaining notes are on the crystal's structure and ground state.", "The crystal's relaxation moved far from the starting structure.", "The magnetic order is undecided, since the lowest states are too close to rank with confidence.", "The gap depends on the order: in r²SCAN and on the same k-points, another state, with opposed spins and no net moment, has a gap of 0.41 eV.", "Spin–orbit coupling takes the ground state's density of states at the Fermi level from 0.06 to 0.11 per eV per atom.", "By the formula's charges, its Ir has four 5d electrons, and in an octahedron spin–orbit coupling usually leaves such an ion with no moment (J = 0). So the real crystal may well have no moments on Ir, and no order of them. In our tests K₂OsBr₆ and Ba₂YIrO₆ kept their moments even with the coupling, though both are really non-magnetic (Warzanowski et al., doi:10.1103/PhysRevB.108.125120, 2023; and Hammerath et al., arXiv:1707.06027, 2017)."]}, "run_times": {"this_property": ["r²SCAN single point with band energies, 5 runs (20 atoms, 384 k-points, spin-polarised): from 59 s (bands at 88 k-points) to 2.1 min (bands at 588 k-points) on 16 vCPUs (AMD EPYC), summing to 6.8 min.", "BoltzTraP2, band interpolation and Boltzmann transport, 3 runs (20 atoms, 8 bands): from 3 s (88 irreducible k-points) to 6 s (588 irreducible k-points) on 4 vCPUs (AMD EPYC), summing to 13 s.", "Together these used 1.8 vCPU-hours."]}}